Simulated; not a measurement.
{"formula": "Cu2HgCl4", "space_group": "P-42m", "property": "effective masses", "method": {"name": "r²SCAN without spin–orbit coupling or phonons, as the bare bands' conductivity masses, averaged over each edge's carriers at 300 K", "program": "The DFT code and BoltzTraP2 26.3.1"}, "notes": ["A carrier's mass is the harmonic mean over directions.", "The distance to the next band is the least at one k-point, among the states within 0.1 eV of the edge.", "Spin–orbit coupling on its heavy atoms can change the masses markedly.", "Spin–orbit coupling splits a degenerate valence top, and can make the holes' density-of-states mass lighter.", "The remaining notes are on the crystal's structure and ground state.", "r²SCAN binds monovalent Cu in halides too weakly against divalent Cu and the metal, by 0.3 to 0.5 eV for each Cu atom in our tests against measurement. So it makes the real CuCl, CuBr and CuI unstable, and halides with less Cu too stable.", "r²SCAN puts Cu's and Ag's filled d levels too high, so such a compound's gap is typically 1 to 2 eV too narrow, and can close."], "caution": "Some of these results are doubtful; see the notes after them.", "values": {"electron_mass_mₑ": 0.37, "electron_masses_by_direction_mₑ": {"in the ab plane": 0.35, "along c": 0.42}, "electron_density_of_states_mass_mₑ": 0.34, "effective_density_of_conduction_states_at_300_K_per_cm3": 4.9e+18, "conduction_bottom_at": "Γ", "distance_to_the_next_conduction_band_eV": 3.56, "hole_mass_mₑ": 2.9, "hole_masses_by_direction_mₑ": {"in the ab plane": 2.2, "along c": 6.8}, "hole_density_of_states_mass_mₑ": 5.1, "effective_density_of_valence_states_at_300_K_per_cm3": 2.9e+20, "valence_top_at": "Γ", "distance_to_the_next_valence_band_eV": 0.0}, "structure": {"cell": {"a": 5.304, "c": 6.002}, "sites": [["Cu", "2e", 0.5, 0, 0], ["Hg", "1b", 0.5, 0.5, 0.5], ["Cl", "4n", 0.2394, 0.2394, 0.2242]], "relaxed_in": "r²SCAN", "starting_structure": "a calculated one from the Open Quantum Materials Database"}, "ground_state": {"method": "r²SCAN", "program": "dft", "energy_above_hull_meV_per_atom": 69, "magnetic_order": "none"}, "notes_on_the_results": {"notes": ["Two bands meet at the valence top, to within 5 meV.", "The gap of these bands, 0.32 eV, is well under HSE06's with spin–orbit coupling, 1.45, so their edges may be other states than the real ones, or have other shapes."], "on_the_method": {"known_error": "These bands' gap is far from HSE06's, which our tests don't cover, and a light band's mass can then be off by a factor of two or more."}}, "run_times": {"this_property": ["r²SCAN single point with band energies, 3 runs (7 atoms, 128 k-points): from 11 s (bands at 25 k-points) to 39 s (bands at 113 k-points) on 4 vCPUs (Intel Xeon), summing to 79 s.", "r²SCAN single point with band energies, 3 runs (7 atoms, 128 k-points): from 5 s (bands at 205 k-points) to 7 s (bands at 320 k-points) on 16 vCPUs (AMD EPYC), summing to 19 s.", "BoltzTraP2, band interpolation and Boltzmann transport (7 atoms, 5 bands, 364 irreducible k-points): 18 s on 4 vCPUs (Intel Xeon).", "Together these used 12 vCPU-minutes."]}}